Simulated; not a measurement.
{"formula": "CsRbSiTe3", "space_group": "C2/m", "property": "electric field gradients and quadrupole couplings", "method": {"name": "r²SCAN+rVV10", "program": "dft", "known_error": "In our tests on 74 crystals, 83 quadrupole couplings of various elements lay typically 10% from the measured ones, and within 25% four times in five, though small ones can be far off."}, "notes": ["The gradients are for atoms at rest. Vzz is the tensor's principal value of largest size. A coupling is the size of eQVzz/h, for the isotope's tabulated quadrupole moment Q (Stone, IAEA, INDC(NDS)-0833, 2021). A site's number counts its element's sites in the structure's order.", "Spin–orbit coupling is left out, which can move the gradients at and beside Te. In our tests it moved some heavy elements' by next to nothing, and Bi's in Bi₂Se₃ by over half.", "The remaining notes are on the crystal's structure and ground state.", "Without spin–orbit coupling, a narrow gap in r²SCAN+rVV10 of a compound of Sb, Te, Hg or Tl can be too wide as well as too narrow."], "values": {"sites": {"Cs": {"Vzz_1e21_V_per_m2": 5.41, "asymmetry": 0.02, "isotope": "133Cs", "quadrupole_coupling_size_MHz": 0.449, "highest_NQR_line_MHz": 0.096}, "Rb": {"Vzz_1e21_V_per_m2": 2.21, "asymmetry": 0.18, "Vzz_axis": "at 46° to its shortest bond (to Te)", "isotope": "87Rb", "quadrupole_coupling_size_MHz": 7.13, "highest_NQR_line_MHz": 3.58}, "Si": {"Vzz_1e21_V_per_m2": -2.64, "asymmetry": 0.72}, "Te1": {"Vzz_1e21_V_per_m2": -48.7, "asymmetry": 0.56}, "Te2": {"Vzz_1e21_V_per_m2": 55.1, "asymmetry": 0.14}, "Te3": {"Vzz_1e21_V_per_m2": 53.6, "asymmetry": 0.12}}}, "structure": {"cell": {"a": 14.75, "b": 7.671, "c": 10.776, "beta": 124.48}, "sites": [["Cs", "4i", 0.2, 0, 0.8264], ["Rb", "4i", 0.4115, 0, 0.6329], ["Si", "4i", 0.1196, 0, 0.187], ["Te", "4g", 0, 0.2462, 0], ["Te", "4i", 0.1112, 0, 0.4082], ["Te", "4i", 0.305, 0, 0.2392]], "relaxed_in": "r²SCAN+rVV10", "starting_structure": "a calculated one from the Open Quantum Materials Database"}, "ground_state": {"method": "r²SCAN+rVV10", "program": "dft", "energy_above_hull_meV_per_atom": 6, "magnetic_order": "none"}, "run_times": {"this_property": ["r²SCAN+rVV10 single point with electric field gradients (12 atoms, 96 k-points): 9 s on 16 vCPUs (AMD EPYC)."]}}